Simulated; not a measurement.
{"formula": "Li2Mg3F8", "space_group": "Cmce", "property": "band gap", "method": {"name": "HSE06, without phonons or spin–orbit coupling, but for the values that name the coupling", "program": "dft"}, "notes": ["Coordinates of k are in the reciprocal axes of the conventional cell."], "structure": {"cell": {"a": 6.018, "b": 11.446, "c": 8.284}, "sites": [["Li", "8f", 0, 0.1186, 0.3892], ["Mg", "4a", 0, 0, 0], ["Mg", "8e", 0.25, 0.3551, 0.25], ["F", "8f", 0, 0.0179, 0.7587], ["F", "8f", 0, 0.2512, 0.7563], ["F", "16g", 0.2438, 0.1156, 0.9834]], "relaxed_in": "r²SCAN", "starting_structure": "a calculated one from the Alexandria database"}, "values": {"band_gap_eV": 9.34, "gap_type": "indirect", "valence_top_at": "zone-boundary point k = (0, 1, 0)", "conduction_bottom_at": "Γ", "least_direct_gap_eV": 9.42, "least_direct_gap_at": "Γ", "band_gap_with_spin_orbit_eV": 9.34}, "ground_state": {"method": "r²SCAN", "program": "dft", "energy_above_hull_meV_per_atom": 52, "band_gap_eV": 7.93, "magnetic_order": "none"}, "notes_on_the_results": {"notes": ["Spin–orbit coupling doesn't change the gap in r²SCAN on this structure, and so is taken not to change HSE06's."], "on_the_method": {"known_error": "In our tests on 19 halides to which it gave over 6 eV, HSE06 was 2 eV narrower than the measured gap on average."}}, "run_times": {"this_property": ["HSE06 single point with band energies (26 atoms, 3×3×3 k-mesh, bands at 5 k-points): 28 s on 16 vCPUs (Intel Xeon).", "r²SCAN+SOC single point with band energies (26 atoms, 45 k-points, with a search for the band edges over many further k-points): 24 s on 16 vCPUs (Intel Xeon).", "Together these used 14 vCPU-minutes.", "Of these, the runs added for a study of the band edges with spin–orbit coupling (methods run: r²SCAN+SOC) used 6.4 vCPU-minutes.", "A calculation may also rest on runs that weren't added for it."]}}